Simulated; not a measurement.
{"material": "AlN with Sc on 25% of the cation sites, as a (0001) film at -1% biaxial strain", "series": ["AlN with n Sc on cation sites, in a cell of 48 formula units, as a film at -1% strain: the number n changes", "AlN with 12 Sc on cation sites, in a cell of 48 formula units, as a film: the strain changes"], "method": "Plane-wave PAW DFT in our DFT code, with static nuclei, in a neutral periodic cell of 48 formula units, Al36Sc12N48. Structures were searched with the learned potential PET-MAD, which also proposed the steps, and relaxed on r²SCAN+rVV10's forces at the k-point (¼, ¼, ¼). Values in r²SCAN, PBEsol and LDA are each relaxed again in that functional, on its own lattice, and HSE06's are single points on the r²SCAN+rVV10 structures. Energies, gaps and charges are taken on four k-points that include Γ, after a search for lower electronic states, which also tries spin in the main method, and in the others if the gap is narrow. A gap is between the last filled and the first empty level there, a defect's included. The smooth cutoff is centred at 570 eV, or 510 eV in HSE06. The film is a bulk cell with no surfaces, whose plane is held at this strain from the same composition's stress-free wurtzite phase (positive is tensile). Its height is free. The cations are in one fixed quasi-random arrangement. Coordinations are Hoppe's effective ones, with their weighted bond lengths. The layered structure is the wurtzite's own cell, relaxed with each column's mean buckling held at zero, so it needn't be a minimum. Two cells' levels are lined up by the mean electrostatic potential at their N atoms. There is no vibrational, surface or interface energy.", "known_errors": ["The checks against measurements give mean differences, for r²SCAN+rVV10 unless another method is named. Our marks were set beforehand. A value's is in brackets, and changes between compositions or stresses have to be within 50% of their size, with 80% going the right way.", "The lattice constant a, against AlScN and GaScN films: 0.8% off on 13 values (mark 1%); the changes are 31% off; 9 of 9 go the right way. This met our marks.", "The ratio c/a, against AlScN, AlBN, GaScN and ZnMgO films: 0.9% off on 20 values (mark 1.5%); the changes are 33% off; 12 of 12 go the right way. This met our marks.", "The HSE06 gap, against AlScN, AlBN, AlYN and ZnMgO films: 12% off on 13 values (mark 10%); the changes are 39% off; 7 of 8 go the right way. This missed our marks.", "The dopant's share past which rock salt is lower than wurtzite, against where it first appears in films: 33% off on 4 values (mark 25%). This missed our marks. It's 49% against 35 to 40% in AlScN, 37% against 58% in ZnMgO, and 19% against 30% in AlCrN.", "Other dopants weren't checked, nor the effects of vacancies or strain.", "VASP's r²SCAN+rVV10 differs by 1% on 7 energies (of 339 meV per formula unit on average).", "In undoped crystals, on 33 energies (of 350 meV per formula unit on average), the differences from the RPA are 3% for r²SCAN+rVV10, 5% for r²SCAN, 9% for PBEsol, 6% for LDA and 4% for HSE06.", "A doped cell's stress-free phases are searched twice, the second time harder. So a lower form may remain.", "Another quasi-random arrangement of the dopants changed 36 energies between phases by 5% on average, and 27 meV per formula unit at most."], "energy_over_the_wurtzite_phase_meV_per_formula_unit": {"layered hexagonal (held flat)": {"r²SCAN+rVV10": 356.4, "r²SCAN": 364.7, "PBEsol": 312.2, "LDA": 311.2, "HSE06": 353.1, "methods_agree_on_the_sign": "yes"}}, "lowest_of_these": {"r²SCAN+rVV10": "wurtzite", "r²SCAN": "wurtzite", "PBEsol": "wurtzite", "LDA": "wurtzite", "HSE06": "wurtzite"}, "changes": {"from": "AlN with Sc on 25% of the cation sites, as a (0001) film at 0% biaxial strain", "the layered hexagonal (held flat) phase's energy over the wurtzite phase's, in meV per formula unit": {"r²SCAN+rVV10": 74.2, "r²SCAN": 73.2, "PBEsol": 72.0, "LDA": 74.7, "HSE06": 73.1, "methods_agree_on_the_sign": "yes"}, "the wurtzite phase's gap, in eV": {"r²SCAN+rVV10": 0.15, "r²SCAN": 0.13, "PBEsol": 0.18, "LDA": 0.18, "HSE06": 0.18, "methods_agree_on_the_sign": "yes"}, "the wurtzite phase's last filled and first empty levels, in eV": {"HSE06": [-0.14, 0.05]}}, "phases": {"wurtzite": {"search": "PET-MAD relaxed 17 starts, of which 17 kept this phase, and r²SCAN+rVV10 refined 1.", "r²SCAN+rVV10": {"a_A": 3.188, "c_A": 5.047, "c_over_a": 1.583, "mean_u": 0.3865, "least_and_most_buckling_of_a_column_A": [0.38, 0.65], "volume_per_cation_site_A3": 22.21, "by_element": {"Al": {"coordination": 4.0, "bond_A": 1.894, "bader_charge_e": 2.5}, "Sc": {"coordination": 4.0, "bond_A": 2.062, "bader_charge_e": 1.88}, "N": {"coordination": 3.8, "bond_A": 1.922, "bader_charge_e": -2.34}}, "mean_stress_in_the_plane_GPa": -3.6}, "r²SCAN": {"a_A": 3.191, "c_A": 5.059}, "PBEsol": {"a_A": 3.194, "c_A": 5.045}, "LDA": {"a_A": 3.171, "c_A": 4.997}, "gap_eV": {"r²SCAN+rVV10": 4.08, "r²SCAN": 4.1, "PBEsol": 3.61, "LDA": 3.58, "HSE06": 4.99}}, "layered hexagonal (held flat)": {"r²SCAN+rVV10": {"a_A": 3.188, "c_A": 4.513, "c_over_a": 1.416, "mean_u": 0.5, "least_and_most_buckling_of_a_column_A": [0.0, 0.0], "volume_per_cation_site_A3": 19.86, "by_element": {"Al": {"coordination": 3.4, "bond_A": 1.82, "bader_charge_e": 2.52}, "Sc": {"coordination": 4.2, "bond_A": 2.019, "bader_charge_e": 1.85}, "N": {"coordination": 3.4, "bond_A": 1.856, "bader_charge_e": -2.35}}, "mean_stress_in_the_plane_GPa": -35.2}, "r²SCAN": {"a_A": 3.191, "c_A": 4.533}, "PBEsol": {"a_A": 3.194, "c_A": 4.493}, "LDA": {"a_A": 3.171, "c_A": 4.439}, "gap_eV": {"r²SCAN+rVV10": 2.03, "r²SCAN": 2.07, "PBEsol": 1.59, "LDA": 1.53, "HSE06": 2.81}, "last_filled_and_first_empty_levels'_shifts_from_the_wurtzite_phase_eV": {"HSE06": [1.64, -0.54]}}}, "r²SCAN+rVV10_structure_of_the_wurtzite_phase": {"cell_A": [[9.564, 0.0, 0.0], [0.0, 11.044, 0.0], [0.0, 0.0, 10.095]], "fractional_positions": {"Al": "0.9989 0.0041 0.9997; 0.1607 0.2519 0.0022; 0.9986 0.1635 0.2508; 0.1615 0.4131 0.2480; 0.9933 0.0017 0.5023; 0.1535 0.2536 0.5004; 0.9945 0.1685 0.7515; 0.1572 0.4158 0.7530; 0.9991 0.4991 0.9981; 0.0016 0.6700 0.2538; 0.1568 0.9199 0.2576; 0.9946 0.4989 0.5040; 0.1561 0.7526 0.5046; 0.9911 0.6644 0.7475; 0.1586 0.9191 0.7467; 0.3292 0.1734 0.2615; 0.5038 0.4100 0.2569; 0.5089 0.2485 0.4980; 0.3323 0.4958 0.0067; 0.5029 0.7484 0.9968; 0.5069 0.9211 0.2579; 0.5101 0.7509 0.5056; 0.5051 0.9136 0.7454; 0.8362 0.2485 0.9991; 0.6703 0.1613 0.2580; 0.6747 0.9977 0.5036; 0.8341 0.2495 0.5041; 0.6751 0.1641 0.7462; 0.8374 0.4163 0.7526; 0.6674 0.5021 0.9975; 0.8373 0.7485 0.9987; 0.8383 0.9187 0.2531; 0.6761 0.5017 0.5059; 0.8343 0.7506 0.5025; 0.6766 0.6705 0.7530; 0.8396 0.9153 0.7484", "Sc": "0.1553 0.7505 0.9938; 0.3310 0.9994 0.0072; 0.5038 0.2535 0.0042; 0.3327 0.9959 0.4841; 0.3278 0.1648 0.7375; 0.5049 0.4173 0.7419; 0.3325 0.6716 0.2450; 0.3277 0.4960 0.4875; 0.3322 0.6689 0.7436; 0.6734 0.9954 0.9943; 0.8365 0.4134 0.2454; 0.6693 0.6705 0.2439", "N": "0.9998 0.0027 0.1899; 0.1620 0.2481 0.1926; 0.9955 0.1644 0.4400; 0.1444 0.4115 0.4335; 0.9973 0.0057 0.6900; 0.1464 0.2569 0.6872; 0.9989 0.1685 0.9411; 0.1645 0.4166 0.9441; 0.0127 0.5101 0.1848; 0.1554 0.7608 0.1982; 0.9968 0.6634 0.4437; 0.1454 0.9121 0.4428; 0.9982 0.5005 0.6929; 0.1473 0.7557 0.6947; 0.9838 0.6554 0.9327; 0.1555 0.9264 0.9331; 0.3314 0.0033 0.2249; 0.5021 0.2438 0.2118; 0.3290 0.1848 0.4518; 0.5187 0.4133 0.4470; 0.3327 0.9826 0.6917; 0.5149 0.2401 0.6849; 0.3227 0.1743 0.9437; 0.4999 0.4290 0.9452; 0.3343 0.4837 0.2015; 0.5008 0.7681 0.1822; 0.3329 0.6834 0.4574; 0.5202 0.9102 0.4433; 0.3175 0.4916 0.6894; 0.5181 0.7516 0.6914; 0.3399 0.6596 0.9566; 0.4986 0.9059 0.9311; 0.6702 0.9996 0.2016; 0.8328 0.2353 0.1872; 0.6726 0.1624 0.4461; 0.8335 0.4144 0.4514; 0.6730 0.9980 0.6950; 0.8342 0.2518 0.6923; 0.6792 0.1709 0.9319; 0.8337 0.4145 0.9464; 0.6554 0.4935 0.1840; 0.8483 0.7582 0.1869; 0.6709 0.6648 0.4494; 0.8352 0.9148 0.4428; 0.6847 0.5092 0.6938; 0.8351 0.7531 0.6901; 0.6707 0.6683 0.9460; 0.8505 0.9083 0.9356"}}, "run_times": ["one phase's search with PET-MAD, and its r²SCAN+rVV10 relaxations in our DFT code (96 atoms): 156 s on 4 vCPUs (AMD EPYC).", "one phase's search with PET-MAD, and its r²SCAN+rVV10 relaxations in our DFT code (96 atoms): 131 s on 8 vCPUs (AMD EPYC).", "one phase's r²SCAN+rVV10 relaxations in our DFT code as a clamped film, with starts and steps from PET-MAD (96 atoms): 142 s on 4 vCPUs (AMD EPYC).", "one route's r²SCAN+rVV10 relaxations and elastic bands in our DFT code, with starts and steps from PET-MAD (96 atoms): 664 s on 8 vCPUs (AMD EPYC).", "r²SCAN+rVV10 single points in our DFT code, with a search for lower electronic states and Bader charges (96 atoms): 309 s on 16 vCPUs (AMD EPYC).", "the phases, bands and saddle relaxed again in r²SCAN, in our DFT code, with steps from PET-MAD (96 atoms): 465 s on 8 vCPUs (AMD EPYC).", "r²SCAN single points in our DFT code, with a search for lower electronic states (96 atoms): 64 s on 16 vCPUs (AMD EPYC).", "the phases, bands and saddle relaxed again in PBEsol, in our DFT code, with steps from PET-MAD (96 atoms): 421 s on 8 vCPUs (AMD EPYC).", "PBEsol single points in our DFT code, with a search for lower electronic states (96 atoms): 31 s on 16 vCPUs (AMD EPYC).", "the phases, bands and saddle relaxed again in LDA, in our DFT code, with steps from PET-MAD (96 atoms): 406 s on 8 vCPUs (AMD EPYC).", "LDA single points in our DFT code, with a search for lower electronic states (96 atoms): 41 s on 16 vCPUs (AMD EPYC).", "HSE06 single points in our DFT code, with a search for lower electronic states (96 atoms): 32 s on one H100."]}